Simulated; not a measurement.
{"formula": "SrFe2Sn2", "space_group": "Pmmn", "property": "plasma frequency and Fermi velocity", "method": {"name": "r²SCAN", "program": "The DFT code and BoltzTraP2 26.3.1", "known_error": "In our tests on 28 metals, its plasma frequencies missed the measured ones by 13% in the median and were mostly too high, most of all in the magnets Fe and FeSn, at 1.7 and 2.6 times the measured."}, "notes": ["BoltzTraP2 interpolated the bands from 90 irreducible k-points. The sums over the Fermi surface are at 300 K, without spin–orbit coupling. The plasma frequency is Drude's, unscreened. All electrons are taken to have one mean free path λ, which isn't calculated. Correlations that make electrons heavier are left out.", "These are the figures of the magnetic order that is given, and can change much with that order.", "The remaining notes are on the crystal's structure and ground state.", "r²SCAN puts the magnetic metals Cr, Fe and Co too low in energy beside many of their compounds, so one that has been made can seem unstable, most of all where that element is among its competing phases.", "r²SCAN can give a metal moments that are too large, or that the real one lacks, and can choose the wrong order."], "values": {"plasma_frequency_eV": 2.19, "rms_fermi_velocity_1e5_m_per_s": 2.72, "resistivity_times_mean_free_path_1e-16_ohm_m2": 31.1, "lowest_plasma_frequency_eV": 1.47, "highest_plasma_frequency_eV": 2.99, "resistivity_times_mean_free_path_along_best_axis_1e-16_ohm_m2": 18.5, "resistivity_times_mean_free_path_along_worst_axis_1e-16_ohm_m2": 55.7}, "structure": {"origin_choice": 2, "cell": {"a": 4.309, "b": 11.799, "c": 4.533}, "sites": [["Sr", "2a", 0.25, 0.25, 0.2048], ["Fe", "4e", 0.25, 0.0018, 0.823], ["Sn", "4e", 0.25, 0.6206, 0.3161]], "relaxed_in": "r²SCAN", "starting_structure": "a guess, made by putting other elements into a known structure and scaling its cell"}, "ground_state": {"method": "r²SCAN", "program": "dft", "energy_above_hull_meV_per_atom": 254, "magnetic_order": "antiferromagnetic"}, "notes_on_the_results": {"notes": ["The plasma frequency is 2.99 eV along a, 1.80 along b and 1.47 along c, with a root mean square of 2.19. On their own k-mesh, these sums have 0.57 states per eV and atom at the Fermi level.", "The resistivity times λ is 18.5 × 10⁻¹⁶ Ω m² along a, 41.1 along b and 55.7 along c, with a harmonic mean of 31.1.", "The remaining notes are on the crystal's structure and ground state.", "The crystal's relaxation began in space group I4/mmm with 5 atoms in the primitive cell, and didn't keep that symmetry."]}, "run_times": {"this_property": ["r²SCAN single point with band energies, 3 runs (20 atoms, 192 k-points, spin-polarised): from 48 s (bands at 40 k-points) to 2.1 min (bands at 320 k-points) on 16 vCPUs (AMD EPYC), summing to 4.0 min.", "BoltzTraP2, band interpolation and Boltzmann transport, 2 runs (20 atoms, 24 bands): 3 s (90 irreducible k-points) and 4 s (40 irreducible k-points) on 4 vCPUs (Intel Xeon).", "Together these used 64 vCPU-minutes."]}}